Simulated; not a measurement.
{"formula": "NbPt5", "space_group": "Cmmm", "property": "orbital make-up of the electronic states", "method": {"name": "r²SCAN, with Löwdin's projections of the states", "program": "our DFT code", "known_error": "In our tests on 61 crystals, our DFT code and VASP agreed within 0.05 eV on a centre and 1 point on a share nine times in ten, but another choice of orbitals often changes a share by 10 to 60% of itself, and typically moves a centre by 0.1 eV, or by 0.3 for an early metal's d and 0.7 for a metal's p."}, "notes": ["Our DFT code projects the states on free atoms' orbitals, made orthogonal by Löwdin's method, and our own script averages over energy, so counts and shares are approximate.", "A shell's centre is the mean energy of the middle 80% of its filled states, over all its element's atoms, and its marks are the means around their 10% and 90% points. Its count includes its share of the bonds, so a formally empty shell has one too.", "Energies are from the Fermi level, and states are counted down to −12 eV, or −17 for Nb 4d. A shell may have gaps between its marks, so its centre is a mean and needn't be a level. Weight in a distant band can pull a mark far out, and the centre too.", "Densities of states are of both spins, and are converged to about 5%, except beside narrow peaks and in dips. Those at the Fermi level are averaged over about 0.1 eV, so beside a steep edge they take in its tail.", "The rest of the states lies in shells that aren't named, such as most elements' outer s, or in no orbital, as between the atoms. Most metals' empty p shells aren't projected on, so their neighbours' counts and shares take in part of that weight.", "These states are calculated without spin–orbit coupling, which would split Pt 5d."], "values": {"filled_shells": {"Nb 4d": {"electrons_per_atom": 4.0, "centre_eV": -4.01, "lower_mark_eV": -6.7, "upper_mark_eV": -1.1}, "Pt 5d": {"electrons_per_atom": 8.9, "centre_eV": -3.73, "lower_mark_eV": -6.3, "upper_mark_eV": -1.1}}, "states_at_the_fermi_level_per_eV_per_atom": 0.75, "mean_states_per_eV_per_atom_in_ranges_from_the_fermi_level": {"−1.5 to 0 eV": 0.77, "−0.3 to 0 eV": 0.81, "0 to 0.3 eV": 0.71, "0 to 1.5 eV": 0.74}, "shares_at_the_fermi_level_percent": {"Pt 5d": 72, "Nb 4d": 16, "the rest": 12}, "states_at_the_fermi_level_per_eV_per_atom_of_its_element": {"Nb 4d": 0.72, "Pt 5d": 0.65}}, "structure": {"cell": {"a": 3.935, "b": 11.855, "c": 4.003}, "sites": [["Nb", "2a", 0, 0, 0], ["Pt", "2c", 0.5, 0, 0.5], ["Pt", "4i", 0, 0.3409, 0], ["Pt", "4j", 0, 0.1647, 0.5]], "relaxed_in": "r²SCAN", "starting_structure": "a calculated one from the Alexandria database"}, "ground_state": {"method": "r²SCAN", "program": "our DFT code", "energy_above_hull_meV_per_atom": 15, "magnetic_order": "none"}, "notes_on_the_results": {"notes": ["Within 1.5 eV of the Fermi level the density of states, per eV and atom and averaged over about 0.1 eV, is highest (1.22) at +1.45 eV. Within 1.5 eV of the Fermi level it is lowest (0.42) at +0.40 eV."]}, "run_times": {"this_property": ["Our DFT code, r²SCAN single point with density of states (6 atoms, 900 k-points, 5,184-point k-mesh for the density of states): 21 s on 16 vCPUs (AMD EPYC)."]}}